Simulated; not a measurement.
{"formula": "CrRhSe4", "space_group": "C2/m", "property": "Bader charges", "method": {"name": "r²SCAN+rVV10, with Bader's analysis of the density", "program": "our DFT code", "known_error": "In our tests on over 100 crystals, our DFT code's and VASP's mean charges of an element differed by 0.01 e in the median, and by about 0.3 e at most, in perchlorates, where our DFT code's match a calculation with all the electrons."}, "notes": ["Sites are numbered by element in the order of the structure's list, and are given only where an element's atoms differ by 0.05 e or more.", "A Bader charge is not an oxidation state: in a salt it's usually smaller, and in an alloy it also counts how the atoms share the space.", "Our own script averages the atoms' charges, and gives any maximum of the density on a bond between two like atoms of a non-metal or metalloid to those atoms.", "Electrons between the atoms, as in an electride, count as an atom's unless the density has a maximum there.", "The remaining notes are on the crystal's structure and ground state.", "Without a U, r²SCAN+rVV10 can turn an insulating sulfide or selenide with moments into a metal, as r²SCAN did GaV₄S₈ in our tests, though most such metals had no gap in HSE06 either.", "r²SCAN+rVV10 can give a metal moments that are too large, or that the real one lacks, and can choose the wrong order."], "structure": {"cell": {"a": 12.348, "b": 3.616, "c": 6.087, "beta": 118.94}, "sites": [["Cr", "2a", 0, 0, 0], ["Rh", "2d", 0, 0.5, 0.5], ["Se", "4i", 0.129, 0, 0.4663], ["Se", "4i", 0.3708, 0, 0.0349]], "relaxed_in": "r²SCAN+rVV10", "starting_structure": "a calculated one from the Alexandria database"}, "values": {"mean_charges_e": {"Cr": 1.19, "Rh": 0.32, "Se": -0.38}, "charges_of_unlike_sites_e": {"Se1": -0.31, "Se2": -0.45}, "mean_basin_volumes_Å3": {"Cr": 10.2, "Rh": 15.1, "Se": 23.4}}, "ground_state": {"method": "r²SCAN+rVV10", "program": "our DFT code", "energy_above_hull_meV_per_atom": 102, "magnetic_order": "antiferromagnetic"}, "run_times": {"this_property": ["Our DFT code, r²SCAN+rVV10 single point with Bader charges (12 atoms, 384 k-points, spin-polarised): 25 s on 16 vCPUs (AMD EPYC)."]}}